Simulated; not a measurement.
{"formula": "PtP2O6F2", "space_group": "P-3", "property": "Seebeck coefficient against doping and temperature", "of": {"carriers": "holes"}, "method": {"name": "Boltzmann equation at a constant relaxation time, on r²SCAN's bands with spin–orbit coupling and without rVV10", "program": "The DFT code and BoltzTraP2 26.3.1", "known_error": "In our only tests with gaps over 1 eV in r²SCAN, on three oxides and TiCoSb, whose gaps reach 2.2 eV, it fell short of all 14 measured coefficients, typically by a third."}, "notes": ["BoltzTraP2 interpolated the bands from 52 k-points that symmetry leaves distinct, and misses further points near the edges by about 1 meV.", "Each mass is that of one parabolic band with as many holes and the same conductivity or Seebeck coefficient.", "The values without an axis are for grains of all orientations side by side.", "While one sign of carrier conducts, the coefficient depends on how the relaxation time changes with energy, and not on its length. The second set of values has scattering in proportion to the density of states, which in doped crystals missed measurements by more, nearly always falling short, and sometimes had the wrong sign.", "Doping only moves the Fermi level in the static crystal's bands, which is crude at 10²¹ per cm³. Phonon drag and polarons are left out, and whether the crystal can be so doped or so heated isn't calculated.", "The remaining notes are on the crystal's structure and ground state.", "In our tests on compounds of Rh, Ir, Pd, Pt or Au with oxygen or a halogen, the gap in r²SCAN+rVV10 was typically 30 to 50% narrower than HSE06's, which may itself be too wide."], "caution": "Some of these results are doubtful; see the notes after them.", "structure": {"cell": {"a": 4.797, "c": 6.79}, "sites": [["Pt", "1a", 0, 0, 0], ["P", "2d", "1/3", "2/3", 0.2314], ["O", "6g", 0.0373, 0.3489, 0.1751], ["F", "2d", "1/3", "2/3", 0.4581]], "relaxed_in": "r²SCAN+rVV10", "starting_structure": "a calculated one from the Alexandria database"}, "values": {"net_doping_per_cm3": [1e+18, 1e+19, 1e+20, 1e+21], "seebeck_coefficient_microvolt_per_K": {"300 K": [848, 649, 451, 252], "600 K": [875, 677, 478, 278], "900 K": [882, 684, 485, 284]}, "seebeck_coefficient_with_scattering_by_density_of_states_microvolt_per_K": {"300 K": [932, 734, 536, 341], "600 K": [954, 755, 557, 355], "900 K": [940, 742, 543, 340]}, "seebeck_coefficient_by_axis_microvolt_per_K": {"a": {"300 K": [864, 666, 467, 268], "600 K": [885, 687, 488, 287], "900 K": [888, 690, 492, 290]}, "c": {"300 K": [784, 585, 386, 182], "600 K": [800, 601, 402, 198], "900 K": [810, 612, 413, 209]}}, "conductivity_over_relaxation_time_1e18_per_ohm_m_s": {"300 K": [0.0015, 0.015, 0.15, 1.5], "600 K": [0.0013, 0.013, 0.13, 1.3], "900 K": [0.0012, 0.012, 0.12, 1.2]}, "conductivity_over_relaxation_time_by_axis_1e18_per_ohm_m_s": {"a": {"300 K": [0.0018, 0.018, 0.18, 1.8], "600 K": [0.0017, 0.017, 0.17, 1.7], "900 K": [0.0016, 0.016, 0.16, 1.6]}, "c": {"300 K": [0.00092, 0.0092, 0.091, 0.81], "600 K": [0.00044, 0.0044, 0.044, 0.4], "900 K": [0.00029, 0.0029, 0.028, 0.26]}}, "fermi_level_below_the_valence_band_top_eV": {"300 K": [-0.21, -0.15, -0.09, -0.03], "600 K": [-0.45, -0.33, -0.21, -0.09], "900 K": [-0.69, -0.51, -0.34, -0.15]}, "conductivity_mass_in_electron_masses": {"300 K": [19, 19, 19, 19], "600 K": [22, 22, 22, 22], "900 K": [24, 24, 24, 24]}, "seebeck_mass_in_electron_masses": {"300 K": [16, 16, 15, 15], "600 K": [9.6, 9.6, 9.6, 9.2], "900 K": [6.7, 6.8, 6.7, 6.4]}, "highest_power_factor_over_relaxation_time_1e10_W_per_m_K2_s": {"300 K": 9.3, "600 K": 9.8, "900 K": 9.5}, "doping_at_that_power_factor_per_cm3": {"300 K": 1e+21, "600 K": 1e+21, "900 K": 1e+21}, "seebeck_coefficient_at_that_power_factor_microvolt_per_K": {"300 K": 252, "600 K": 278, "900 K": 284}, "gap_of_these_bands_eV": 2.93}, "ground_state": {"method": "r²SCAN+rVV10", "program": "dft", "energy_above_hull_meV_per_atom": 0, "magnetic_order": "none"}, "notes_on_the_results": {"notes": ["The holes are so heavy that they may hop rather than move in bands, which the calculation assumes.", "The bands have a gap of 2.93 eV, against a gap of 2.97 eV without spin–orbit coupling.", "Within 0.3 eV of their top, the valence bands have maxima at a point near k = (0.5, −0.31, 0.18) (2 valleys). Here k is in the reciprocal axes of the conventional cell. Valleys with a barrier of under 15 meV between them count as one.", "The highest power factor is sought among the dopings of 10¹⁷ to 10²¹ per cm³ that give the coefficient the carriers' own sign, and leave the Fermi level within 0.5 eV of the gap. At 300, 600 and 900 K it is still rising at one of those limits."]}, "run_times": {"this_property": ["r²SCAN single point, 2 runs (11 atoms): 8 s (81 k-points) and 12 s (294 k-points) on 4 vCPUs (AMD EPYC).", "r²SCAN single point with band energies, 3 runs (11 atoms, 81 k-points): from 9 s (bands at 30 k-points) to 15 s (bands at 90 k-points) on 4 vCPUs (AMD EPYC), summing to 35 s.", "r²SCAN+SOC single point with band energies, 2 runs (11 atoms, 81 k-points): 5 s (bands at 40 k-points) and 11 s (bands at 52 k-points) on 16 vCPUs.", "BoltzTraP2, band interpolation and Boltzmann transport (11 atoms, 5 bands, 52 irreducible k-points): 5 s on 4 vCPUs (AMD EPYC).", "BoltzTraP2, band interpolation and search for valleys (11 atoms, 5 bands, 52 irreducible k-points): 2 s on 4 vCPUs (AMD EPYC).", "Together these used 8.4 vCPU-minutes."]}}